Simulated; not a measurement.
{"formula": "SrCr(PO4)2", "space_group": "P-1", "property": "effective masses", "method": {"name": "r²SCAN+U without spin–orbit coupling or phonons, as the bare bands' conductivity masses, averaged over each edge's carriers at 300 K", "program": "The DFT code and BoltzTraP2 26.3.1"}, "notes": ["A carrier's mass is the harmonic mean over directions.", "The distance to the next band is the least at one k-point, among the states within 0.1 eV of the edge.", "A density-of-states mass is that of one band with both spins which would hold as many carriers.", "The moments are held in their order, which a real crystal may have lost at 300 K. Another order, even of nearly the same energy, can halve or double a heavy mass.", "Values are capped at 50 mₑ. A heavier mass is only rough, and the interpolation's noise can make it far too light.", "These masses can depend strongly on the U, and with the same U two codes differed by a quarter in one of our tests. Real carriers in such a crystal may hop as small polarons, which are left out.", "Coordinates of k are in the reciprocal axes of the conventional cell.", "The remaining notes are on the crystal's structure and ground state.", "r²SCAN+U can choose the wrong magnetic order, or give one to a crystal that really has none."], "caution": "Some of these results are doubtful; see the notes after them.", "structure": {"cell": {"a": 5.379, "b": 6.861, "c": 9.007, "alpha": 107.97, "beta": 99.97, "gamma": 99.24}, "sites": [["Sr", "2i", 0.2836, 0.2519, 0.0391], ["Cr", "2i", 0.3554, 0.6526, 0.4291], ["P", "2i", 0.1337, 0.4576, 0.6927], ["P", "2i", 0.3885, 0.9603, 0.2425], ["O", "2i", 0.0424, 0.7559, 0.4233], ["O", "2i", 0.084, 0.4115, 0.3085], ["O", "2i", 0.127, 0.9376, 0.1392], ["O", "2i", 0.2518, 0.4845, 0.8638], ["O", "2i", 0.4141, 0.7441, 0.2668], ["O", "2i", 0.358, 0.5235, 0.6138], ["O", "2i", 0.398, -0.0274, 0.8316], ["O", "2i", 0.4215, 0.1249, 0.4124]], "relaxed_in": "r²SCAN+U (U = 1 eV on Cr)", "starting_structure": "a calculated one from the Materials Project"}, "values": {"electron_mass_mₑ": 30, "electron_masses_by_direction_mₑ": {"at 16° from [110]": 18, "at 15° from [1−1−1]": 31, "at 11° from [1−11]": "over 50"}, "electron_density_of_states_mass_mₑ": 11, "effective_density_of_conduction_states_at_300_K_per_cm3": 9e+20, "conduction_bottom_at": "Γ", "distance_to_the_next_conduction_band_of_its_spin_eV": 0.06, "distance_to_the_conduction_bottom_of_the_other_spin_eV": 1.91, "hole_mass_mₑ": 4.4, "hole_masses_by_direction_mₑ": {"at 2° from a": 2.0, "at 12° from c": 6.0, "normal to the ac plane": "over 50"}, "hole_density_of_states_mass_mₑ": 3.6, "effective_density_of_valence_states_at_300_K_per_cm3": 1.7e+20, "valence_top_at": "zone-boundary point k = (0, 0.5, −0.5)", "distance_to_the_next_valence_band_of_its_spin_eV": 0.11, "distance_to_the_valence_top_of_the_other_spin_eV": 0.18}, "ground_state": {"method": "r²SCAN+U", "program": "dft", "energy_above_hull_meV_per_atom": 113, "magnetic_order": "ferromagnetic", "kind_of_order_is_decided_in_this_method": false}, "notes_on_the_results": {"notes": ["Electrons, whose edge lies at Γ: 17.5 mₑ at 16° from [110], 30.8 at 15° from [1−1−1] and 86 at 11° from [1−11], with a harmonic mean of 29.6. Their density-of-states mass, that of one band with both spins which would hold as many carriers as all their valleys do, is 10.8 mₑ. At the edge's own wavevector, the next band of its spin lies 0.14 eV higher. Among the states within 0.1 eV of the edge, that vertical distance falls to about 0.06 eV. The other spin's edge lies about 1.91 eV higher.", "Holes, whose edge lies at the zone-boundary point k = (0, 0.5, −0.5): 2.00 mₑ at 2° from a, 6.01 at 12° from c and 72 normal to the ac plane, with a harmonic mean of 4.41. Their density-of-states mass, that of one band with both spins which would hold as many carriers as all their valleys do, is 3.59 mₑ. At the edge's own wavevector, the next band of its spin lies 0.20 eV lower. Among the states within 0.1 eV of the edge, that vertical distance falls to about 0.11 eV. The other spin's edge lies about 0.18 eV lower.", "The gap of these bands, 0.56 eV, is well under HSE06's, 1.78, but HSE06 can overstate the gaps of such compounds, so either may be the nearer.", "The real crystal may be a metal, without these band edges.", "The remaining notes are on the crystal's structure and ground state.", "The crystal's relaxation moved far from the starting structure.", "Another structure of this formula, one from OQMD in space group C2/m, lies 103 meV per atom below the crystal.", "The magnetic order is undecided, since the lowest states are too close to rank with confidence.", "The gap depends on the order: in r²SCAN+U and on the same k-points, another state, with opposed spins and no net moment, has a gap that is 0.05 eV wider.", "In our tests on oxides of tetravalent or pentavalent Cr, so narrow a gap in r²SCAN with a U was typically a quarter of HSE06's. So it may be several times too narrow, though the only one that we could set against measurement was too wide."], "on_the_method": {"known_error": "We have no test on magnets or on bands as narrow as its electrons' and holes', whose masses depend strongly on the functional and the U, and whose real carriers often hop as small polarons."}}, "run_times": {"this_property": ["r²SCAN+U single point with band energies, 4 runs (24 atoms, 144 k-points, spin-polarised): from 31 s (bands at 101 k-points) to 2.5 min (bands at 320 k-points) on 16 vCPUs, summing to 5.0 min.", "BoltzTraP2, band interpolation and Boltzmann transport (24 atoms, 7 bands, 335 irreducible k-points): 6 s on 4 vCPUs (AMD EPYC).", "Together these used 81 vCPU-minutes."]}}